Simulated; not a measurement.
{"formula": "Ni3Se2", "space_group": "R32", "property": "orbital make-up of the electronic states", "method": {"name": "r²SCAN, with Löwdin's projections of the states", "program": "our DFT code", "known_error": "In our tests on 61 crystals, our DFT code and VASP agreed within 0.05 eV on a centre and 1 point on a share nine times in ten, but another choice of orbitals often changes a share by 10 to 60% of itself, and typically moves a centre by 0.1 eV, or by 0.3 for an early metal's d and 0.7 for a metal's p."}, "notes": ["Our DFT code projects the states on free atoms' orbitals, made orthogonal by Löwdin's method, and our own script averages over energy, so counts and shares are approximate.", "A shell's centre is the mean energy of the middle 80% of its filled states, over all its element's atoms, and its marks are the means around their 10% and 90% points. Its count includes its share of the bonds, so a formally empty shell has one too.", "Energies are from the Fermi level, and states are counted down to −12 eV, or −17 for Se 4p. A shell may have gaps between its marks, so its centre is a mean and needn't be a level. Weight in a distant band can pull a mark far out, and the centre too.", "Densities of states are of both spins, and are converged to about 5%, except beside narrow peaks and in dips. Those at the Fermi level are averaged over about 0.1 eV, so beside a steep edge they take in its tail.", "The rest of the states lies in shells that aren't named, such as most elements' outer s, or in no orbital, as between the atoms. Most metals' empty p shells aren't projected on, so their neighbours' counts and shares take in part of that weight.", "These states are calculated without spin–orbit coupling, which would split Se 4p."], "values": {"filled_shells": {"Ni 3d": {"electrons_per_atom": 8.9, "centre_eV": -1.95, "lower_mark_eV": -4.2, "upper_mark_eV": -0.9}, "Se 4p": {"electrons_per_atom": 4.5, "centre_eV": -5.21, "lower_mark_eV": -7.1, "upper_mark_eV": -1.8}}, "states_at_the_fermi_level_per_eV_per_atom": 0.43, "mean_states_per_eV_per_atom_in_ranges_from_the_fermi_level": {"−1.5 to 0 eV": 1.35, "−0.3 to 0 eV": 0.43, "0 to 0.3 eV": 0.39, "0 to 1.5 eV": 0.53}, "shares_at_the_fermi_level_percent": {"Ni 3d": 71, "Se 4p": 21, "the rest": 8}, "states_at_the_fermi_level_per_eV_per_atom_of_its_element": {"Ni 3d": 0.52, "Se 4p": 0.23}}, "structure": {"cell": {"a": 5.978, "c": 7.202}, "sites": [["Ni", "9d", 0.2473, 0, 0], ["Se", "6c", 0, 0, 0.2575]], "relaxed_in": "r²SCAN", "starting_structure": "a measured one from the Crystallography Open Database"}, "ground_state": {"method": "r²SCAN", "program": "our DFT code", "energy_above_hull_meV_per_atom": 0, "magnetic_order": "none"}, "notes_on_the_results": {"notes": ["Within 1.5 eV of the Fermi level the density of states, per eV and atom and averaged over about 0.1 eV, is highest (3.11) at −1.40 eV. It stays above half of that from −2.48 to −1.02 eV. Within 1.5 eV of the Fermi level it is lowest (0.026) at the upper end of that range."]}, "run_times": {"this_property": ["Our DFT code, r²SCAN single point with density of states (5 atoms, 9×9×9 k-mesh, 16×16×16 k-mesh for the density of states): 34 s on 4 vCPUs (AMD EPYC)."]}}